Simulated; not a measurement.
{"formula": "Tl2In2TeSe3", "space_group": "Fmm2", "property": "effective masses", "method": {"name": "r²SCAN+rVV10 without spin–orbit coupling or phonons, as the bare bands' conductivity masses, averaged over each edge's carriers at 300 K", "program": "The DFT code and BoltzTraP2 26.3.1", "known_error": "Without spin–orbit coupling, masses in compounds of Tl, Pb, Bi, Po or At can be far off, and in our tests on two lead chalcogenides were about four times the measured ones or more."}, "notes": ["A carrier's mass is the harmonic mean over directions.", "The distance to the next band is the least at one k-point, among the states within 0.1 eV of the edge.", "Spin–orbit coupling on its heavy atoms can change the masses markedly.", "Coordinates of k are in the reciprocal axes of the conventional cell.", "The remaining notes are on the crystal's structure and ground state.", "Without spin–orbit coupling, a narrow gap in r²SCAN+rVV10 of a compound of Sb, Te, Hg or Tl can be too wide as well as too narrow.", "With spin–orbit coupling a gap in r²SCAN+rVV10 is usually too narrow, so it needn't be nearer the real one than the gap without."], "structure": {"cell": {"a": 6.947, "b": 11.622, "c": 11.578}, "sites": [["Tl", "8b", 0.25, 0.25, 0], ["In", "8d", 0.2448, 0, 0.2438], ["Te", "4a", 0, 0, 0.9314], ["Se", "4a", 0, 0, 0.5766], ["Se", "8c", 0, 0.172, 0.2477]], "relaxed_in": "r²SCAN+rVV10", "starting_structure": "a calculated one from the Open Quantum Materials Database"}, "values": {"electron_mass_mₑ": 0.47, "electron_masses_by_direction_mₑ": {"along c": 0.43, "along b": 0.47, "along a": 0.52}, "electron_density_of_states_mass_mₑ": 0.47, "effective_density_of_conduction_states_at_300_K_per_cm3": 8.2e+18, "conduction_bottom_at": "zone-boundary point k = (0, 1, 1)", "distance_to_the_next_conduction_band_eV": 1.14, "hole_mass_mₑ": 0.45, "hole_masses_by_direction_mₑ": {"along b": 0.22, "along c": 0.61, "along a": 1.6}, "hole_density_of_states_mass_mₑ": 0.6, "effective_density_of_valence_states_at_300_K_per_cm3": 1.2e+19, "valence_top_at": "zone-boundary point k = (0, 1, 1)", "distance_to_the_next_valence_band_eV": 0.86}, "ground_state": {"method": "r²SCAN+rVV10", "program": "dft", "energy_above_hull_meV_per_atom": 11, "magnetic_order": "none"}, "run_times": {"this_property": ["r²SCAN+rVV10 single point with band energies (8 atoms, 96 k-points, bands at 46 k-points): 32 s on 4 vCPUs (Intel Xeon).", "r²SCAN+rVV10 single point with band energies, 5 runs (8 atoms, 96 k-points): from 7 s (bands at 242 k-points) to 42 s (bands at 320 k-points) on 16 vCPUs, summing to 2.0 min.", "BoltzTraP2, band interpolation and Boltzmann transport (8 atoms, 2 bands, 675 irreducible k-points): 27 s on 4 vCPUs (AMD EPYC).", "Together these used 37 vCPU-minutes."]}}